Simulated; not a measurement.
{"formula": "Ca2CoPt3Ge4", "space_group": "P-4m2", "property": "orbital make-up of the electronic states", "method": {"name": "r²SCAN, with Löwdin's projections of the states", "program": "our DFT code", "known_error": "In our tests on 61 crystals, our DFT code and VASP agreed within 0.05 eV on a centre and 1 point on a share nine times in ten, but another choice of orbitals often changes a share by 10 to 60% of itself, and typically moves a centre by 0.1 eV, or by 0.3 for an early metal's d and 0.7 for a metal's p."}, "notes": ["Our DFT code projects the states on free atoms' orbitals, made orthogonal by Löwdin's method, and our own script averages over energy, so counts and shares are approximate.", "A shell's centre is the mean energy of the middle 80% of its filled states, over all its element's atoms, and its marks are the means around their 10% and 90% points. Its count includes its share of the bonds, so a formally empty shell has one too.", "Energies are from the Fermi level, and states are counted down to −12 eV, or −17 for Ge 4s and Ge 4p. A shell may have gaps between its marks, so its centre is a mean and needn't be a level. Weight in a distant band can pull a mark far out, and the centre too.", "Densities of states are of both spins, and are converged to about 5%, except beside narrow peaks and in dips. Those at the Fermi level are averaged over about 0.1 eV, so beside a steep edge they take in its tail.", "The rest of the states lies in shells that aren't named, such as most elements' outer s, or in no orbital, as between the atoms. Most metals' empty p shells aren't projected on, so their neighbours' counts and shares take in part of that weight.", "The empty d shell of Ca is projected on for the shares, and not for the counts.", "The d shell of Ca is wide enough to take in part of the neighbours' states, so its weight at the Fermi level can be too high.", "These states are calculated without spin–orbit coupling, which would split Pt 5d.", "The remaining notes are on the crystal's structure and ground state.", "r²SCAN puts the magnetic metals Cr, Fe and Co too low in energy beside many of their compounds, so one that has been made can seem unstable, most of all where that element is among its competing phases.", "r²SCAN can give a metal moments that are too large, or that the real one lacks, and can choose the wrong order."], "values": {"filled_shells": {"Co 3d": {"electrons_per_atom": 7.9, "centre_eV": -1.94, "lower_mark_eV": -3.6, "upper_mark_eV": -0.6}, "Pt 5d": {"electrons_per_atom": 9.0, "centre_eV": -4.06, "lower_mark_eV": -5.9, "upper_mark_eV": -2.0}, "Ge 4s": {"electrons_per_atom": 1.5, "centre_eV": -9.17, "lower_mark_eV": -11.3, "upper_mark_eV": -2.7}, "Ge 4p": {"electrons_per_atom": 3.1, "centre_eV": -3.77, "lower_mark_eV": -6.8, "upper_mark_eV": -0.7}}, "states_at_the_fermi_level_per_eV_per_atom": 0.41, "mean_states_per_eV_per_atom_in_ranges_from_the_fermi_level": {"−1.5 to 0 eV": 0.59, "−0.3 to 0 eV": 0.43, "0 to 0.3 eV": 0.39, "0 to 1.5 eV": 0.42}, "shares_at_the_fermi_level_percent": {"Ge 4p": 35, "Pt 5d": 18, "Co 3d": 17, "Ca 3d": 16, "Ge 4s": 5, "the rest": 8}, "states_at_the_fermi_level_per_eV_per_atom_of_its_element": {"Ca 3d": 0.32, "Co 3d": 0.7, "Pt 5d": 0.25, "Ge 4s": 0.05, "Ge 4p": 0.36}}, "structure": {"cell": {"a": 4.223, "c": 10.233}, "sites": [["Ca", "2g", 0, 0.5, 0.2451], ["Co", "1a", 0, 0, 0], ["Pt", "1b", 0.5, 0.5, 0], ["Pt", "2g", 0, 0.5, 0.6321], ["Ge", "1c", 0.5, 0.5, 0.5], ["Ge", "1d", 0, 0, 0.5], ["Ge", "2g", 0, 0.5, 0.8759]], "relaxed_in": "r²SCAN", "starting_structure": "a calculated one from the Alexandria database"}, "ground_state": {"method": "r²SCAN", "program": "our DFT code", "energy_above_hull_meV_per_atom": 13, "magnetic_order": "antiferromagnetic"}, "notes_on_the_results": {"notes": ["Within 1.5 eV of the Fermi level the density of states, per eV and atom and averaged over about 0.1 eV, is highest (0.69) at −1.25 eV. Within 1.5 eV of the Fermi level it is lowest (0.30) at the upper end of that range."]}, "run_times": {"this_property": ["Our DFT code, r²SCAN single point with density of states, 2 runs (40 atoms, 6×6×6 k-mesh, 11×11×11 k-mesh for the density of states, spin-polarised): 28 min each on 16 vCPUs.", "Of these, the runs added for the analysis of the shells (methods run: r²SCAN) used 7.4 vCPU-hours.", "Of these, the runs added for the analysis of the Fermi level (methods run: r²SCAN) used 7.5 vCPU-hours.", "A calculation may also rest on runs that weren't added for it."]}}